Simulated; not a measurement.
{"formula": "Rb3CrPu2Se6", "space_group": "C2/m", "property": "magnetic ground state among collinear orders", "method": {"name": "r²SCAN+rVV10", "program": "dft", "known_error": "On compounds of Ce, Yb and the actinides in our tests, it told rightly whether a magnet has a net moment or is an antiferromagnet in 29 of 41, and gave moments to 30 of 43 that have no magnetic order."}, "notes": ["The moments are spins alone, and a site's is that within a sphere whose radius is about 0.4 of its atom's shortest bond.", "A label such as Se1 counts that element's sites, in the structure's order.", "The values with spin–orbit coupling rest on a further run, with no atom moved and the spins started along c. All the others leave it out. A small change in an actinide's spin doesn't show that the coupling matters little.", "A partly filled 5f shell has several states in r²SCAN, and a calculation can end in one that is up to 0.1 eV per atom above the lowest, with another gap and another ranking of the magnetic orders.", "The moments on plutonium are the spins alone, without the orbital moment, which opposes the spin and is usually as large or larger. The real moments on plutonium, and their order, may be quite different, or they may vanish. With five 5f electrons plutonium's real moment is about 1 μB at most, and with six it is zero, so a larger spin here doesn't mean a larger real moment.", "r²SCAN puts the filled 5f levels of plutonium too high and the empty ones too low, so the real gap may be much wider than r²SCAN's.", "The ground state's two gaps alone don't show whether spin–orbit coupling has inverted the bands."], "caution": "Some of these results are doubtful; see the notes after them.", "structure": {"cell": {"a": 7.161, "b": 12.602, "c": 8.188, "beta": 107.34}, "sites": [["Rb", "2a", 0, 0, 0], ["Rb", "4g", 0, 0.3257, 0], ["Cr", "2d", 0, 0.5, 0.5], ["Pu", "4h", 0, 0.165, 0.5], ["Se", "4i", 0.2588, 0, 0.6942], ["Se", "8j", 0.2149, 0.3478, 0.6883]], "relaxed_in": "r²SCAN+rVV10", "starting_structure": "a calculated one from the Alexandria database"}, "values": {"magnetic_order": "ferromagnetic", "kind_of_order_is_decided_in_this_method": false, "net_moment_μB_per_formula_unit": 13.0, "magnetisation_T": 0.43, "site_moments_μB": {"Cr": 3.12, "Pu": 4.81, "Se1": -0.09, "Se2": -0.09}, "with_spin_orbit": {"sizes_of_spin_moments_μB": {"Cr": 3.14, "Pu": 4.62}, "net_spin_moment_μB_per_formula_unit": 12.7}, "without_it_on_the_same_k_points": {"sizes_of_spin_moments_μB": {"Cr": 3.12, "Pu": 4.81}, "net_spin_moment_μB_per_formula_unit": 13.0}, "list_of_orders": [{"order": "spins opposed in none of the Cr–Pu pairs at 4.14 Å, none of the Pu–Pu pairs at 4.17 Å, none of the Cr–Pu pairs at 4.22 Å and all at 8.17 Å", "energy_meV_per_magnetic_atom": -11.1}, {"order": "spins opposed in none of the Cr–Pu pairs at 4.14 Å, 2/3 of the Pu–Pu pairs at 4.17 Å, all of the Cr–Pu pairs at 4.22 Å and all at 8.17 Å", "energy_meV_per_magnetic_atom": -0.2}, {"order": "parallel spins", "energy_meV_per_magnetic_atom": 0}, {"order": "spins opposed in all of the Cr–Pu pairs at 4.14 Å, none of the Pu–Pu pairs at 4.17 Å, all of the Cr–Pu pairs at 4.22 Å and none at 8.17 Å", "energy_meV_per_magnetic_atom": 15.0}, {"order": "Cr opposed to Pu (spins opposed in all of the Cr–Pu pairs at 4.14 Å, none of the Pu–Pu pairs at 4.17 Å, all of the Cr–Pu pairs at 4.22 Å and all at 8.17 Å)", "energy_meV_per_magnetic_atom": 15.1}]}, "ground_state": {"method": "r²SCAN+rVV10", "program": "dft", "energy_above_hull_meV_per_atom": 46}, "notes_on_the_results": {"notes": ["By their coarse meshes of k-points, the list's energies can be several meV off.", "The magnetic order is undecided, since the states that were compared may fill their orbitals differently. The values are for the one that ends lowest.", "This is the lowest state found from 11 collinear starts. The list's distances and energies, per Cr or Pu atom, are from rougher runs with fewer k-points, on the structure relaxed from parallel spins. With the two compared states relaxed and with the full k-points, the best other state lies 2.4 meV per Cr or Pu atom higher. The list leaves out further states, from +0.1 up.", "The rougher runs and the final ones disagree by far more than their k-points explain, so they probably reached different fillings of the orbitals. So the differences from parallel spins in the list aren't couplings of the spins, and the order is in doubt."]}}